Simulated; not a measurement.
{"formula": "Sr4P2O", "space_group": "I4/mmm", "property": "Seebeck coefficient against doping and temperature", "of": {"carriers": "holes"}, "method": {"name": "Boltzmann equation at a constant relaxation time, on r²SCAN's bands with spin–orbit coupling and without rVV10", "program": "The DFT code and BoltzTraP2 26.3.1"}, "notes": ["BoltzTraP2 interpolated the bands from 99 k-points that symmetry leaves distinct, and misses further points near the edges by about 2 meV.", "Each mass is that of one parabolic band with as many holes and the same conductivity or Seebeck coefficient.", "The values without an axis are for grains of all orientations side by side.", "While one sign of carrier conducts, the coefficient depends on how the relaxation time changes with energy, and not on its length. The second set of values has scattering in proportion to the density of states, which in doped crystals missed measurements by more, nearly always falling short, and sometimes had the wrong sign.", "Doping only moves the Fermi level in the static crystal's bands, which is crude at 10²¹ per cm³. Phonon drag and polarons are left out, and whether the crystal can be so doped or so heated isn't calculated.", "The remaining notes are on the crystal's structure and ground state.", "The gap in r²SCAN+rVV10 is typically 20 to 30% too narrow, by our tests."], "caution": "Some of these results are doubtful; see the notes after them.", "structure": {"cell": {"a": 4.785, "c": 15.935}, "sites": [["Sr", "4c", 0, 0.5, 0], ["Sr", "4e", 0, 0, 0.1748], ["P", "4e", 0, 0, 0.3647], ["O", "2a", 0, 0, 0]], "relaxed_in": "r²SCAN+rVV10", "starting_structure": "a calculated one from the Materials Project"}, "values": {"net_doping_per_cm3": [1e+18, 1e+19, 1e+20, 1e+21], "seebeck_coefficient_microvolt_per_K": {"300 K": [583, 387, 209, 79], "600 K": [701, 503, 310, 138], "900 K": [757, 559, 362, 176]}, "seebeck_coefficient_with_scattering_by_density_of_states_microvolt_per_K": {"300 K": [503, 307, 130, 36], "600 K": [615, 418, 228, 78], "900 K": [676, 483, 289, 117]}, "seebeck_coefficient_by_axis_microvolt_per_K": {"a": {"300 K": [644, 446, 254, 86], "600 K": [731, 532, 335, 147], "900 K": [774, 576, 378, 185]}, "c": {"300 K": [521, 324, 140, 39], "600 K": [623, 425, 233, 82], "900 K": [685, 487, 292, 117]}}, "conductivity_over_relaxation_time_1e18_per_ohm_m_s": {"300 K": [0.023, 0.23, 2.2, 20], "600 K": [0.02, 0.2, 2.0, 18], "900 K": [0.018, 0.18, 1.8, 16]}, "conductivity_over_relaxation_time_by_axis_1e18_per_ohm_m_s": {"a": {"300 K": [0.017, 0.18, 2.0, 26], "600 K": [0.022, 0.22, 2.3, 23], "900 K": [0.022, 0.22, 2.2, 21]}, "c": {"300 K": [0.034, 0.34, 2.6, 9.4], "600 K": [0.017, 0.17, 1.5, 8.0], "900 K": [0.01, 0.1, 0.97, 6.5]}}, "undoped_seebeck_coefficient_microvolt_per_K": {"900 K": -519}, "undoped_seebeck_coefficient_with_scattering_by_density_of_states_microvolt_per_K": {"900 K": -855}, "undoped_seebeck_coefficient_by_axis_microvolt_per_K": {"a": {"900 K": -543}, "c": {"900 K": -368}}, "undoped_conductivity_over_relaxation_time_1e18_per_ohm_m_s": {"900 K": 0.00058}, "undoped_conductivity_over_relaxation_time_by_axis_1e18_per_ohm_m_s": {"a": {"900 K": 0.00074}, "c": {"900 K": 0.00024}}, "undoped_carriers_of_each_sign_per_cm3": {"900 K": 6400000000000000.0}, "fermi_level_below_the_valence_band_top_eV": {"300 K": [-0.11, -0.05, 0.02, 0.15], "600 K": [-0.28, -0.16, -0.04, 0.12], "900 K": [-0.48, -0.31, -0.12, 0.09]}, "conductivity_mass_in_electron_masses": {"300 K": [1.2, 1.2, 1.3, 1.4], "600 K": [1.4, 1.4, 1.4, 1.5], "900 K": [1.6, 1.6, 1.6, 1.7]}, "seebeck_mass_in_electron_masses": {"300 K": [2.0, 2.0, 2.2, 2.7], "600 K": [2.5, 2.5, 2.5, 2.7], "900 K": [2.6, 2.6, 2.6, 2.6]}, "highest_power_factor_over_relaxation_time_1e10_W_per_m_K2_s": {"300 K": 14, "600 K": 35, "900 K": 50}, "doping_at_that_power_factor_per_cm3": {"300 K": 5e+20, "600 K": 9e+20, "900 K": 1e+21}, "seebeck_coefficient_at_that_power_factor_microvolt_per_K": {"300 K": 111, "600 K": 148, "900 K": 176}, "gap_of_these_bands_eV": 1.54}, "ground_state": {"method": "r²SCAN+rVV10", "program": "dft", "energy_above_hull_meV_per_atom": 0, "magnetic_order": "none"}, "notes_on_the_results": {"notes": ["The bands have a gap of 1.54 eV, against a gap of 1.55 eV without spin–orbit coupling.", "Within 0.3 eV of their top, the valence bands have maxima at Γ (one valley), at Γ (one valley, 0.05 eV lower) and at Γ (one valley, 0.09 eV lower).", "The undoped values hang on the gap, and the coefficient above all on the assumption that electrons and holes have the same relaxation time. At 900 K they hold only for a perfect crystal, since a real one's defects can outnumber so few carriers. At 900 K the coefficient can be tens of μV/K off, since the sums count no state over 18 kT from the Fermi level. At 300 and 600 K the gap is too wide for the sums to give them.", "The highest power factor is sought among the dopings of 10¹⁷ to 10²¹ per cm³ that give the coefficient the carriers' own sign, and leave the Fermi level within 0.5 eV of the gap. At 900 K it is still rising at one of those limits."], "on_the_method": {"known_error": "In our only tests with gaps over 1 eV in r²SCAN, on three oxides and TiCoSb, whose gaps reach 2.2 eV, it fell short of all 14 measured coefficients, typically by a third."}}, "run_times": {"this_property": ["r²SCAN single point, 2 runs (7 atoms): 5 s (75 k-points) and 6 s (243 k-points) on 4 vCPUs (Intel Xeon).", "r²SCAN single point with band energies, 2 runs (7 atoms, 75 k-points): 3 s (bands at 6 k-points) and 8 s (bands at 39 k-points) on 4 vCPUs.", "r²SCAN+SOC single point with band energies, 3 runs (7 atoms, 75 k-points): from 8 s (bands at 30 k-points) to 11 s (bands at 35 k-points) on 16 vCPUs (AMD EPYC), summing to 30 s.", "BoltzTraP2, band interpolation and Boltzmann transport (7 atoms, 9 bands, 99 irreducible k-points): 3 s on 4 vCPUs (AMD EPYC).", "BoltzTraP2, band interpolation and search for valleys (7 atoms, 9 bands, 99 irreducible k-points): 2 s on 4 vCPUs (AMD EPYC).", "Together these used 9.8 vCPU-minutes."]}}